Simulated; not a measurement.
{"formula": "Cr8Co", "space_group": "I4/mmm", "property": "magnetocrystalline anisotropy and orbital moments", "method": {"name": "r²SCAN with spin–orbit coupling, in the projected form, by second variation, summed by tetrahedra, without the spins' canting", "program": "dft", "known_error": "On 20 ferromagnetic metals in our tests, given their measured structures and orders, it had the measured easy direction for 16 and the anisotropy constant within a factor of two for 10, but another order can reverse its sign. r²SCAN has no unique form for spins that can tilt. On 60 random magnets with small cells, in the DFT code but with smearing, older PAW data and coarser k-meshes, the spin–orbit part in its multicollinear form, which we trust less, differed from the projected form's by a median of 21%, and had the other sign for 6."}, "notes": ["The anisotropy is for 0 K, and includes the dipolar energy. We haven't tested the orbital moments against measurements.", "The remaining notes are on the crystal's structure and ground state.", "r²SCAN puts the magnetic metals Cr, Fe and Co too low in energy beside many of their compounds, so one that has been made can seem unstable, most of all where that element is among its competing phases.", "r²SCAN can give a metal moments that are too large, or that the real one lacks, and can choose the wrong order."], "values": {"anisotropy_constant_MJ_per_m3": -0.085, "anisotropy_energy_meV_per_magnetic_atom": -0.0067, "easy_plane_at_right_angles_to": "c", "direction_is_clear_of_the_k_point_error": true, "orbital_moments_μB": {"spins along c": {"Cr1": -0.008, "Cr2": -0.01, "Co": 0.024}, "spins along a": {"Cr1": -0.008, "Cr2": -0.011, "Co": 0.022}}}, "structure": {"cell": {"a": 8.771, "c": 2.952}, "sites": [["Cr", "8h", 0.335, 0.335, 0], ["Cr", "8i", 0.3314, 0, 0], ["Co", "2a", 0, 0, 0]], "relaxed_in": "r²SCAN", "starting_structure": "a calculated one from the Alexandria database"}, "ground_state": {"method": "r²SCAN", "program": "dft", "energy_above_hull_meV_per_atom": 72, "magnetic_order": "antiferromagnetic"}, "notes_on_the_results": {"notes": ["In the calculated order, spins are opposed in all of the Cr1–Cr2 pairs at 2.53 Å and in all of the Cr2–Cr2 pairs at 2.56 Å. An element's sites are numbered as they come in the structure. The real crystal's pattern can be another.", "Spin–orbit coupling is added to the collinear state by second variation. In r²SCAN the spin moments within atomic spheres are Cr1 ±2.39, Cr2 ±2.46, Co ±1.09 μB. The magnetic atoms are taken to be those of Cr1, Cr2 and Co.", "The spins lie in the plane at right angles to c. Along c they cost 0.0067 meV per magnetic atom more, so K = −0.085 MJ/m³, to within about 0.024 from the k-points and how they are summed.", "In meV per magnetic atom, the energy along a less that along c is made of −0.0122 from spin–orbit coupling in second variation with smearing, −0.0038 from removing the smearing and +0.0093 from the dipolar fields between the atoms (without a sample's shape). Half the change in each element's spin–orbit energy is Cr −0.0052, Co −0.0070. That splits what two elements cause together equally between them, and would add up to the first part if second order were exact.", "Orbital moments are means over a site's atoms, projected on orthogonalised (Löwdin) atomic orbitals, in second variation, and positive where parallel to the atom's spin.", "The dipolar part is summed over the spin density of the run without spin–orbit coupling. It leaves out each atom's field on itself, taking an atom to be all the points that lie nearest to it. With touching spheres as the atoms, it would be +0.0092 meV per magnetic atom, in place of +0.0093.", "In its projected form, r²SCAN sees the spin density only along the direction that is being tested, so a tilt of the spins away from that direction has no exchange field. Symmetry lets the spins cant when they lie along some of these directions. The projected form leaves out the energy of that canting, which can exceed the whole anisotropy, and reverse its sign.", "The finest k-mesh has 1,296 points. The directions' energies are summed on it by tetrahedra, which have no smearing but converge more slowly with the k-mesh. The density, the spin and orbital moments and the elements' shares have a Gaussian smearing of 0.1 eV. The PAW data and the cutoff, of 561 eV, are the defaults of the DFT code."]}, "run_times": {"this_property": ["r²SCAN single point (18 atoms, 162 k-points, spin-polarised): 12 s on 8 vCPUs (AMD EPYC).", "NumPy and SciPy, dipolar sum over the spin density: 3 s on 8 vCPUs (AMD EPYC).", "r²SCAN single point with force-theorem magnetic anisotropy, continued from the converged state (18 atoms, 162 k-points, 1,296-point k-mesh for the non-self-consistent bands, spin-polarised): 3.5 min on 8 vCPUs (AMD EPYC).", "Together these used 30 vCPU-minutes."]}}